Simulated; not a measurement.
{"formula": "Ca2Cu4Ga5", "space_group": "Immm", "property": "relaxed structure and formation energy", "method": {"name": "r²SCAN", "program": "dft", "known_error": "On alloys and other crystals with few anions or none in our tests, it missed measured formation enthalpies by 0.05 eV per atom and volumes by 1.5% on average. Its competing phases and elements may have used any of our builds. Put on one zero, their energies agreed within 0.13 meV per atom in nine of ten, but about one magnetic run in fifty ended in another state."}, "notes": ["The hull is built from a list of measured and predicted phases of these elements, in the same method. Most of those were relaxed by a learned potential and then loosely by DFT, which in a few left the potential's cell as it was.", "In our tests the cohesive energies of 22 transition metals missed by 0.4 eV per atom on average, and a compound carries its elements' errors in proportion.", "The states at the Fermi level are averaged over about 0.1 eV.", "A label such as Ga1 counts that element's sites, in the structure's order.", "The formation energy is relative to fcc Ca, fcc Cu and α-Ga.", "Our list of phases has no other structure of this formula, so none was compared."], "values": {"formation_energy_eV_per_atom": -0.284, "energy_above_hull_meV_per_atom": 87, "cohesive_energy_eV_per_atom": 3.37, "band_gap_eV": 0.0, "states_at_fermi_level_per_eV_per_atom": 0.31, "unenhanced_sommerfeld_coefficient_mJ_per_K2_per_mol_of_atoms": 0.73, "density_g_per_cm3": 5.92, "volume_Å3_per_atom": 17.4, "magnetic_order": "none", "dimensions_of_bonding": 3, "is_polar": false, "nearest_neighbours_Å": {"Cu–Ga": 2.5, "Ca–Cu": 2.95}, "neighbours": {"Ca": "6 Cu (2 at 2.95 and 4 at 3.02 Å) and 10 Ga (2 at 3.24, 4 at 3.25 and 4 at 3.39 Å)", "Cu": "5 Ga (2 at 2.50, 2 at 2.54 and 1 at 2.56 Å), 3 Cu (2 at 2.91 and 1 at 3.18 Å) and 3 Ca (1 at 2.95 and 2 at 3.02 Å)", "Ga1": "4 Cu at 2.56 Å, 4 Ga at 2.77 Å and 4 Ca at 3.24 Å [distorted icosahedron]", "Ga2": "4 Cu (2 at 2.50 and 2 at 2.54 Å), 3 Ga (1 at 2.55, 1 at 2.60 and 1 at 2.77 Å) and 4 Ca (2 at 3.25 and 2 at 3.39 Å)"}, "shortest_distances_of_other_pairs_Å": {"Ca–Ca": 3.96}, "lowest_mixture_of_other_formulas": [{"formula": "CaCu9Ga4", "space_group": "I4/mcm", "share_of_atoms": 0.545, "formation_energy_eV_per_atom": -0.201, "structure_is_from": "Alexandria"}, {"formula": "CaGa2", "space_group": "P6_3/mmc", "share_of_atoms": 0.39, "formation_energy_eV_per_atom": -0.601, "structure_is_from": "the Materials Project"}, {"formula": "CaCuGa3", "space_group": "Cmcm", "share_of_atoms": 0.065, "formation_energy_eV_per_atom": -0.424, "structure_is_from": "Alexandria"}], "energy_above_that_mixture_meV_per_atom": 87}, "structure": {"cell": {"a": 5.143, "b": 9.08, "c": 8.2}, "sites": [["Ca", "4i", 0, 0, 0.2413], ["Cu", "8l", 0, 0.3247, 0.2549], ["Ga", "2b", 0, 0.5, 0.5], ["Ga", "8n", 0.2475, 0.269, 0]], "relaxed_in": "r²SCAN", "before_relaxation": {"source": "a calculated one from the Alexandria database", "space_group": "Immm", "cell": {"a": 5.426, "b": 8.338, "c": 8.45}, "sites": [["Ca", "4i", 0, 0, 0.2164], ["Cu", "8l", 0, 0.339, 0.2557], ["Ga", "2b", 0, 0.5, 0.5], ["Ga", "8n", 0.2485, 0.3102, 0]]}}, "notes_on_the_results": {"notes": ["DFT reaches this structure both by itself and after a learned potential has taken the relaxation's first steps. No distortion of lower symmetry was looked for, except any that an order of spins or orbitals brings, so the crystal may be unstable against one.", "No lower state came from starting with parallel spins."]}, "run_times": {"relaxation_and_ground_state": ["The learned potential PET-MAD, first guess at the structure, which DFT may not use (11 atoms): 16 s on 4 vCPUs (Intel Xeon).", "r²SCAN single point, 6 runs (11 atoms): from 22 s (45 k-points, spin-polarised) to 54 s (500 k-points) on 4 vCPUs (Intel Xeon), summing to 3.2 min.", "r²SCAN relaxation, 2 runs (11 atoms, 5 steps): 21 s (256 k-points) and 37 s (500 k-points) on 16 vCPUs (Intel Xeon).", "r²SCAN relaxation, 2 runs (11 atoms, 96 k-points): 18 s (2 steps) and 37 s (9 steps) on 4 vCPUs (Intel Xeon).", "r²SCAN single point with band energies (11 atoms, 256 k-points, bands at 228 k-points): 33 s on 16 vCPUs (Intel Xeon).", "Together these used 42 vCPU-minutes."]}}